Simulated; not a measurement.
{"formula": "La2U2Se9", "space_group": "Pmma", "property": "plasma frequency and Fermi velocity", "method": {"name": "r²SCAN+rVV10", "program": "The DFT code and BoltzTraP2 26.3.1", "known_error": "In our tests on 28 metals, its plasma frequencies missed the measured ones by 13% in the median and were mostly too high, most of all in the magnets Fe and FeSn, at 1.7 and 2.6 times the measured."}, "notes": ["BoltzTraP2 interpolated the bands from 1020 irreducible k-points. The sums over the Fermi surface are at 300 K, without spin–orbit coupling. The plasma frequency is Drude's, unscreened. All electrons are taken to have one mean free path λ, which isn't calculated. Correlations that make electrons heavier are left out.", "In reality an actinide's 5f bands are much changed by spin–orbit coupling and by correlation, which are left out, so these figures are only a rough guide wherever those bands reach the Fermi level.", "These are the figures of the magnetic order that is given, and can change much with that order.", "The remaining notes are on the crystal's structure and ground state.", "A partly filled 5f shell has several states in r²SCAN, and a calculation can end in one that is up to 0.1 eV per atom above the lowest, with another gap and another ranking of the magnetic orders.", "The ground state's moments on uranium are the spins alone, without the orbital moments that spin–orbit coupling brings. The real moments on uranium, and their order, may be quite different, or they may vanish.", "r²SCAN puts the filled 5f levels of uranium too high and the empty ones too low, which can close a gap, and then makes its magnetic order unreliable.", "r²SCAN+rVV10 can give a metal moments that are too large, or that the real one lacks, and can choose the wrong order."], "caution": "Some of these results are doubtful; see the notes after them.", "values": {"plasma_frequency_eV": 3.43, "rms_fermi_velocity_1e5_m_per_s": 7.95, "resistivity_times_mean_free_path_1e-16_ohm_m2": 40.4, "lowest_plasma_frequency_eV": 0.17, "highest_plasma_frequency_eV": 4.89, "resistivity_times_mean_free_path_along_best_axis_1e-16_ohm_m2": 19.4, "resistivity_times_mean_free_path_along_worst_axis_1e-16_ohm_m2": null, "spin_polarisation_of_current_percent": -54}, "structure": {"cell": {"a": 10.856, "b": 5.549, "c": 10.648}, "sites": [["La", "2e", 0.25, 0, 0.0707], ["La", "2e", 0.25, 0, 0.523], ["U", "4j", 0.0072, 0.5, 0.7512], ["Se", "2f", 0.25, 0.5, 0.1842], ["Se", "4g", 0, 0.2527, 0], ["Se", "4i", 0.0544, 0, 0.3089], ["Se", "4j", 0.1236, 0.5, 0.5], ["Se", "4k", 0.25, 0.2512, 0.786]], "relaxed_in": "r²SCAN+rVV10", "starting_structure": "a measured one from the Crystallography Open Database"}, "ground_state": {"method": "r²SCAN+rVV10", "program": "dft", "energy_above_hull_meV_per_atom": 4, "magnetic_order": "ferromagnetic", "kind_of_order_is_decided_in_this_method": false}, "notes_on_the_results": {"notes": ["The plasma frequency is 4.89 eV along b, 3.39 along a and 0.17 along c, with a root mean square of 3.43.", "The resistivity times λ is 19.4 × 10⁻¹⁶ Ω m² along b, 44.0 along a and 6900 along c, with a harmonic mean of 40.4. A product of over 999 isn't given as a value, since it is only rough, and the k-mesh's noise can make it far too low.", "The mean plasma frequency is 1.64 eV for the majority spin and 3.01 eV for the minority spin, which add in squares. In these sums the two spins have 0.13 and 0.04 states per eV and atom, with root-mean-square velocities of 4.36 and 14.4 × 10⁵ m/s. With one relaxation time, the current's spin polarisation is 54%, in favour of the minority spin.", "A plasma frequency under 0.2 eV may be mostly the k-mesh's noise.", "The remaining notes are on the crystal's structure and ground state.", "The magnetic order is undecided, since the runs disagree on how the lowest states rank.", "The magnetic order is in doubt, since the runs that ranked the orders may have filled the orbitals differently.", "Spin–orbit coupling takes the ground state's density of states at the Fermi level from 0.20 to 0.26 per eV per atom."]}, "run_times": {"this_property": ["r²SCAN+rVV10 single point with band energies, 12 runs (26 atoms, 160 k-points, spin-polarised): from 2.8 min (bands at 28 k-points) to 14 min (bands at 320 k-points) on 16 vCPUs (AMD EPYC), summing to 74 min.", "BoltzTraP2, band interpolation and Boltzmann transport, 5 runs (26 atoms, 19 bands): from 21 s (166 irreducible k-points) to 28 s (28 irreducible k-points) on 4 vCPUs (AMD EPYC), summing to 1.9 min.", "Together these used 20 vCPU-hours."]}}